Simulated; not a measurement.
{"formula": "Sr2CuRuO6", "space_group": "I4/m", "property": "relaxed structure and formation energy", "method": {"name": "r²SCAN+U (U = 3 eV on Cu)", "program": "dft", "known_error": "On oxides, oxysalts and halides of mono- and divalent Cu in our tests, each left out of the fit of its elements' energies, it missed measured formation enthalpies by 0.02 eV per atom on average. Its competing phases and elements may have used any of our builds. Put on one zero, their energies agreed within 0.13 meV per atom in nine of ten, but about one magnetic run in fifty ended in another state."}, "notes": ["The hull is built from a list of measured and predicted phases of these elements, in the same method. Most of those were relaxed by a learned potential and then loosely by DFT, which in a few left the potential's cell as it was.", "The energies of the metals with a U, and of O₂, F₂ and Cl₂, each have a shift that is fitted to measured formation enthalpies.", "The states at the Fermi level are averaged over about 0.1 eV.", "A label such as O1 counts that element's sites, in the structure's order.", "The formation energy is relative to fcc Sr (ferromagnetic in r²SCAN, unlike the real metal; the moments lower that metal by about 8 meV per Sr atom), Cu's fitted energy, hcp Ru and O₂'s fitted energy.", "Our list of phases has no other structure of this formula, so none was compared.", "The calculation leaves out spin–orbit coupling, which is strong on Ru, and can change or remove the moments, and with them the order and any gap.", "r²SCAN+U can choose the wrong magnetic order, or give one to a crystal that really has none."], "caution": "Some of these results are doubtful; see the notes after them.", "values": {"formation_energy_eV_per_atom": -1.964, "energy_above_hull_meV_per_atom": 15, "band_gap_eV": 0.0, "states_at_fermi_level_per_eV_per_atom": 0.47, "unenhanced_sommerfeld_coefficient_mJ_per_K2_per_mol_of_atoms": 1.12, "density_g_per_cm3": 5.96, "volume_Å3_per_atom": 12.15, "magnetic_order": "ferrimagnetic", "kind_of_order_is_decided_in_this_method": true, "net_moment_μB_per_formula_unit": 1.0, "dimensions_of_bonding": 3, "is_polar": false, "nearest_neighbours_Å": {"Ru–O": 1.91, "Cu–O": 1.96, "Sr–O": 2.59}, "neighbours": {"Sr": "12 O (4 at 2.59, 4 at 2.68 and 4 at 3.13 Å) [distorted SrO₁₂ cuboctahedron]", "Cu": "6 O (4 at 1.96 and 2 at 2.32 Å) [CuO₆ octahedron, uneven bonds]", "Ru": "6 O (4 at 1.91 and 2 at 1.93 Å) [RuO₆ octahedron]", "O1": "1 Ru at 1.93 Å, 1 Cu at 2.32 Å (Ru–O–Cu 180°) and 4 Sr at 2.68 Å", "O2": "1 Ru at 1.91 Å, 1 Cu at 1.96 Å (Ru–O–Cu 156°) and 4 Sr (2 at 2.59 and 2 at 3.13 Å)"}, "shortest_distances_of_other_pairs_Å": {"Sr–Cu": 3.41, "Sr–Ru": 3.41, "Sr–Sr": 3.78, "Cu–Ru": 3.78}, "lowest_mixture_of_other_formulas": [{"formula": "Sr7Ru4O19", "space_group": "C2/m", "share_of_atoms": 0.5, "formation_energy_eV_per_atom": -2.201, "structure_is_by_analogy": true}, {"formula": "Sr4Ru2O9", "space_group": "P321", "share_of_atoms": 0.25, "formation_energy_eV_per_atom": -2.408, "structure_is_from": "the Materials Project"}, {"formula": "CuO", "space_group": "C2/c", "share_of_atoms": 0.133, "formation_energy_eV_per_atom": -0.813, "structure_is_from": "the Materials Project"}, {"formula": "SrCu2O4", "space_group": "I4_1/a", "share_of_atoms": 0.117, "formation_energy_eV_per_atom": -1.443, "structure_is_by_analogy": true}], "energy_above_that_mixture_meV_per_atom": 15}, "structure": {"cell": {"a": 5.344, "c": 8.506}, "sites": [["Sr", "4d", 0, 0.5, 0.25], ["Cu", "2a", 0, 0, 0], ["Ru", "2b", 0, 0, 0.5], ["O", "4e", 0, 0, 0.2728], ["O", "8h", 0.1992, 0.3076, 0]], "relaxed_in": "r²SCAN+U (U = 3 eV on Cu)", "before_relaxation": {"source": "a calculated one from the Open Quantum Materials Database", "space_group": "P-1", "cell": {"a": 5.461, "b": 5.464, "c": 5.563, "alpha": 119.01, "beta": 118.16, "gamma": 90.93}, "sites": [["Sr", "2i", 0.2506, 0.7556, 0.5061], ["Cu", "1a", 0, 0, 0], ["Ru", "1e", 0.5, 0.5, 0], ["O", "2i", 0.1923, 0.2283, 0.9202], ["O", "2i", 0.2783, 0.7746, 0.0123], ["O", "2i", 0.3027, 0.3094, 0.5336]]}}, "notes_on_the_results": {"notes": ["DFT reaches this structure both by itself and after a learned potential has taken the relaxation's first steps. No distortion of lower symmetry was looked for, except any that an order of spins or orbitals brings, so the crystal may be unstable against one.", "The crystal's relaxation began in space group P-1 with 10 atoms in the primitive cell, and ended within 0.03 Å of the higher symmetry of space group I4/m.", "Through its 12 O, Sr shares faces with 6 Sr, 4 Cu and 4 Ru, and corners with 12 Sr. Through its 6 O, Cu shares faces with 8 Sr, and corners with 6 Ru. Through its 6 O, Ru shares faces with 8 Sr, and corners with 6 Cu.", "Occupations of the d shells' natural orbitals, out of 1 for each spin, with U = 3 eV on Cu: Cu, majority 0.99 × 3, 0.98 × 2 and minority 1.00 × 2, 0.99, 0.97, 0.35.", "The electrons with a U may settle in several states, and this is the lowest that a search found in this cell.", "The crystal comes out as a metal with its U, which suits insulators: a U favours moments, and an order of charges or orbitals that would open a gap can be missed."]}, "run_times": {"relaxation_and_ground_state": ["The learned potential PET-MAD, first guess at the structure, which DFT may not use (10 atoms): 14 s on 4 vCPUs (AMD EPYC).", "r²SCAN+U single point, 14 runs (10 atoms): from 9 s (6×6×6 k-mesh, light settings) to 34 s (6×6×6 k-mesh, spin-polarised, light settings) on 4 vCPUs (AMD EPYC), summing to 4.8 min.", "r²SCAN+U single point, 6 runs (spin-polarised): from 12 s (20 atoms, 108 k-points, light settings) to 33 s (10 atoms, 9×9×9 k-mesh) on 16 vCPUs (AMD EPYC), summing to 1.9 min.", "r²SCAN+U search for the lowest filling of the orbitals, 3 runs (10 atoms, 3×3×3 k-mesh, spin-polarised, light settings): 14 to 22 s each on 4 vCPUs (AMD EPYC), summing to 52 s.", "r²SCAN+U relaxation, 4 runs (10 atoms, spin-polarised): from 15 s (5×5×5 k-mesh, 8 steps) to 51 s (7×7×7 k-mesh, 7 steps) on 16 vCPUs (AMD EPYC), summing to 2.4 min.", "r²SCAN+U single point with band energies, 2 runs (10 atoms, 9×9×9 k-mesh, spin-polarised): 30 s (bands at 35 k-points) and 48 s (bands at 868 k-points) on 16 vCPUs (AMD EPYC).", "Together these used 1.9 vCPU-hours."]}}